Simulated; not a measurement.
{"formula": "TiTc4Al", "space_group": "Cmmm", "property": "electric field gradients and quadrupole couplings", "method": {"name": "r²SCAN", "program": "dft", "known_error": "In our tests on 74 crystals, 83 quadrupole couplings of various elements lay typically 10% from the measured ones, and within 25% four times in five, though small ones can be far off."}, "notes": ["The gradients are for atoms at rest. Vzz is the tensor's principal value of largest size. A coupling is the size of eQVzz/h, for the isotope's tabulated quadrupole moment Q (Stone, IAEA, INDC(NDS)-0833, 2021). A site's number counts its element's sites in the structure's order."], "values": {"sites": {"Ti": {"Vzz_1e21_V_per_m2": -1.25, "asymmetry": 0.3, "isotope": "49Ti", "quadrupole_coupling_size_MHz": 7.48, "highest_NQR_line_MHz": 1.59}, "Tc1": {"Vzz_1e21_V_per_m2": 1.39, "asymmetry": 0.6, "isotope": "99Tc", "quadrupole_coupling_size_MHz": 4.34, "highest_NQR_line_MHz": 0.702}, "Tc2": {"Vzz_1e21_V_per_m2": 3.99, "asymmetry": 0.13, "isotope": "99Tc", "quadrupole_coupling_size_MHz": 12.4, "highest_NQR_line_MHz": 2.07}, "Al": {"Vzz_1e21_V_per_m2": 0.55, "asymmetry": 0.12, "Vzz_axis": "along b", "isotope": "27Al", "quadrupole_coupling_size_MHz": 1.96, "highest_NQR_line_MHz": 0.585}}}, "structure": {"cell": {"a": 4.245, "b": 9.496, "c": 4.246}, "sites": [["Ti", "2a", 0, 0, 0], ["Tc", "4i", 0, 0.33, 0], ["Tc", "4j", 0, 0.1702, 0.5], ["Al", "2c", 0.5, 0, 0.5]], "relaxed_in": "r²SCAN", "starting_structure": "a calculated one from the Alexandria database"}, "ground_state": {"method": "r²SCAN", "program": "dft", "energy_above_hull_meV_per_atom": 0, "magnetic_order": "none"}, "notes_on_the_results": {"notes": ["By Löwdin's projections, Al's p orbital along the axis of Vzz holds 0.85 electrons, and the two across it 0.89 each on average. These counts move charge from anions to cations, so they compare only between sites with like neighbours, and to about 0.03 electron. In our tests an imbalance of under 0.2 electron followed the gradient poorly.", "At Ti, Tc1 and Tc2, a coarser mesh of k-points may change the gradient by up to a quarter, or by 0.04 × 10²¹ V/m² where it is small."]}, "run_times": {"this_property": ["r²SCAN single point with electric field gradients (6 atoms, 4,800 k-points): 8 s on 16 vCPUs (AMD EPYC).", "r²SCAN single point with electric field gradients (6 atoms, 2,160 k-points): 13 s on 4 vCPUs (AMD EPYC).", "r²SCAN single point (6 atoms, 1,120 k-points): 10 s on 4 vCPUs (AMD EPYC).", "Together these used 3.7 vCPU-minutes."]}}